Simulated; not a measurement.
{"formula": "Cs2CuPdO4", "space_group": "Amm2", "property": "magnetic ground state among collinear orders", "method": {"name": "r²SCAN", "program": "dft", "known_error": "On insulators without a U in our tests, it told rightly whether a magnet has a net moment or is an antiferromagnet in 124 of 135, missed measured ordered moments by 0.4 μB on average, and gave an order to 9 of 22 that really have none. Its competing phases and elements may have used any of our builds. Put on one zero, their energies agreed within 0.13 meV per atom in nine of ten, but about one magnetic run in fifty ended in another state."}, "notes": ["The moments are spins alone, and a site's is that within a sphere whose radius is about 0.4 of its atom's shortest bond.", "A label such as O1 counts that element's sites, in the structure's order.", "r²SCAN binds monovalent Cu in oxides too weakly against divalent Cu and the metal, by about 0.1 eV for each Cu atom in our test against measurement. So it makes Cu₂O unstable against CuO and Cu, though the real one is stable."], "caution": "Some of these results are doubtful; see the notes after them.", "values": {"magnetic_order": "antiferromagnetic", "kind_of_order_is_decided_in_this_method": true, "net_moment_μB_per_formula_unit": 0.0, "site_moments_μB": {"Cu": [0.05, -0.05, 0.0], "Pd": [0.36, -0.36], "O1": [0.21, -0.21, 0.02, -0.02], "O2": [0.22, -0.22, 0.0]}, "list_of_orders_from_another_structure_or_filling": [{"order": "parallel spins", "energy_meV_per_magnetic_atom": 0}, {"order": "spins opposed in none of the Pd–Pd pairs at 5.27 Å, none at 5.70 Å and all at 6.67 Å", "energy_meV_per_magnetic_atom": 0.4}, {"order": "spins opposed in all of the Pd–Pd pairs at 5.27 Å, none at 5.70 Å and half at 6.67 Å", "energy_meV_per_magnetic_atom": 1.9}, {"order": "the ground state's order (spins opposed in none of the Pd–Pd pairs at 5.27 Å, half at 5.70 Å and none at 6.67 Å)", "energy_meV_per_magnetic_atom": 14.2}]}, "structure": {"cell": {"a": 5.703, "b": 5.275, "c": 12.281}, "sites": [["Cs", "2a", 0, 0, 0], ["Cs", "2b", 0.5, 0, 0.3742], ["Cu", "2a", 0, 0, 0.6857], ["Pd", "2b", 0.5, 0, 0.6818], ["O", "4c", 0.2286, 0, 0.5823], ["O", "4c", 0.2356, 0, 0.7855]], "relaxed_in": "r²SCAN", "starting_structure": "a calculated one from the Open Quantum Materials Database"}, "ground_state": {"method": "r²SCAN", "program": "dft", "energy_above_hull_meV_per_atom": 51}, "notes_on_the_results": {"notes": ["By their coarse meshes of k-points, the list's energies can be several meV off.", "The runs in the list of orders had another structure, spin state or filling of the orbitals than the ground state, so their energies don't measure the coupling of its spins.", "Spins are parallel out to 5.28 Å, and opposed in half of the Pd–Pd pairs at 5.70 Å and in none at 6.68 Å. The spins form (100) layers 5.7 Å apart, two up and two down.", "This is the lowest state found from nine collinear starts. The list's distances and energies, per Pd, are from rougher runs with fewer k-points, on the structure to which parallel spins first relaxed. With the two compared states relaxed and with the full k-points, this state lies 2.8 meV per Pd below parallel spins. The list leaves out further states, from +23 up.", "Parallel spins gain 30 meV per Pd by a distortion that changes the crystal's symmetry, to which an opposed order led, and the comparison allows for that.", "In its magnetic order, a distortion shifts atoms by up to 0.08 Å, which is averaged out in the structure that is given. Before that averaging, Pd has 4 O (2 at 1.93 and 2 at 2.02 Å).", "Without a U, the gap in r²SCAN of a compound with moments on an open d shell can be several times too narrow."]}}